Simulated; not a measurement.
{"fragment": "SiBr2", "formula": "SiBr2", "face": "tetragonal MoSi₂(110)", "about": "Part of a network of reactions for the thermal atomic layer deposition of MoSi2 on itself. The slab was cut from the crystal at rev-vdW-DF2's lattice (a = 3.215, c = 7.867 Å), and is 6.8 Å thick, with its lowest 50% of atoms held and Mo and Si outermost. In rev-vdW-DF2 its surface energy is 8% above that of the lowest face that was tried, (112), at chemical potentials midway between those of the film's equilibria with its two neighbouring solids. In rev-vdW-DF2's tests of this slab with Cl, CO and an adatom, a finer k-mesh than the energies' moved an energy of adsorption by up to 0.005 eV (0.2%), a wider cell (where the site was the same) by 0.007 eV (0.3%), and more held layers by 0.04 eV (2.1%), where the percentages are of those energies' mean size. The film is taken to be this form of the crystal, though it may grow in another, or be amorphous.", "method": "Plane-wave PAW DFT. rev-vdW-DF2 made the structures and vibrations, from starts that learned potentials proposed, and r²SCAN+rVV10, optB88-vdW and RPBE are single points on those structures. optB88-vdW is close kin to rev-vdW-DF2, so their agreement shows little, and RPBE has no dispersion, so it binds large fragments too weakly. A star marks what is adsorbed. Each fragment is alone in its cell on a clean face, where a film that grows is crowded and rough. Energies are electronic, with no zero-point energy unless they say so. The slab is Mo28Si56, with its lowest 42 atoms held, in a cell of 1.25 nm² by 22.5 Å, with a dipole correction. Its k-mesh is 2×2 shifted for structures and 3×3 for energies, which are extrapolated from a Gaussian smearing of 0.2 eV. Each energy had a search for lower electronic states. rev-vdW-DF2's also tested for a magnet, and the other methods have spin only where it found one. Free molecules and solids were relaxed in rev-vdW-DF2 too, in cells and meshes of their own, and each method has one cutoff for them and the slab. Atoms count as bonded within 1.22 times the sum of their covalent radii plus 0.1 Å, and hollows of different stacking aren't told apart. Wavenumbers are with the slab held still, so by the reduced mass the stretch of a bond to one of its atoms is too low, by up to about half where that atom is much the lighter.", "search": "The learned potential PET-MAD relaxed 112 starts, which were made by docking it at random sites. It then tried 64 changes to the lowest. Another learned potential relaxed 144 more starts. DFT relaxed 5 of the proposed structures.", "known_errors": ["Against 9 binding energies of H, O and small molecules on Ru, Rh and Ir, derived from measurements, the mean absolute error was 0.33 eV (29% of the mean size) in rev-vdW-DF2, 0.49 (43%) in r²SCAN+rVV10, 0.33 (29%) in optB88-vdW and 0.29 (25%) in RPBE. In rev-vdW-DF2, all of them were too strong. RPBE's error is mostly that of NH₃ and two alkanes, which it binds too weakly or not at all. In rev-vdW-DF2, 7 differences between them of over 0.2 eV (0.61 on average) were 25% off, and 100% had the right sign. So rev-vdW-DF2 missed our pass mark (0.2 eV and 25%, with differences under 50% off and 85% right in sign). Trends between faces are barely tested. No measured case had a halogen, a precursor or a large ligand, or was on Mo or a compound.", "A random 75 early fragments were searched again, about three times as hard and from another seed. In rev-vdW-DF2 that found a state over 0.1 eV lower (3% of a mean formation energy) in 6 of them, by at most 0.8 eV. The larger ones among them had had about 50 to 65 starts on PET-MAD, where later ones have 112."], "first_starts_that_became_something_else_on_PET-MAD": {"2 Br* + Si*": 30, "SiBr* + Br*": 8}, "adsorption_energy_eV": {"reaction": "SiBr2(g) → SiBr2*", "rev-vdW-DF2": -3.06, "r²SCAN+rVV10": -3.21, "optB88-vdW": -3.01, "RPBE": -1.96, "range": "1.25 eV, 44% of their mean size (0.20 eV without RPBE)", "signs": "agree"}, "formation_energy_eV": {"reaction": "2 HBr(g) + SiH4(g) → SiBr2* + 3 H2(g)", "rev-vdW-DF2": -3.28, "r²SCAN+rVV10": -3.15, "optB88-vdW": -3.28, "RPBE": -2.1, "range": "1.18 eV, 40% of their mean size (0.13 eV without RPBE)", "signs": "agree"}, "desorption": {"about": "Whole, by detailed balance with an ideal gas, assuming that every collision sticks with no barrier, on 15 sites a nm². It may react sooner. The adsorbate's atoms vibrate harmonically on a rigid slab, with imaginary modes and those under 50 cm⁻¹ raised to that, which understates the entropy of what is loosely bound.", "°C": [200, 300, 400], "rev-vdW-DF2_zero_point_change_on_adsorbing_eV": 0.02, "free_energy_of_adsorption_at_10_Pa_eV": {"rev-vdW-DF2": [-1.73, -1.46, -1.2], "r²SCAN+rVV10": [-1.87, -1.61, -1.34], "optB88-vdW": [-1.67, -1.41, -1.14], "RPBE": [-0.62, -0.36, -0.1]}, "log10_rate_constant_per_s": {"rev-vdW-DF2": [-14.6, -9.1, -5.3], "r²SCAN+rVV10": [-16.1, -10.4, -6.4], "optB88-vdW": [-14.0, -8.6, -4.9], "RPBE": [-2.9, 0.6, 3.0], "range": [13.2, 11.0, 9.4], "range_without_RPBE": [2.1, 1.8, 1.5]}}, "in_rev-vdW-DF2": {"bonded": "Br to 1 Mo (×2); Si to 2 Mo and 2 Si", "bonds_to_the_slab_Å": {"Br1–Mo(s)": [2.62], "Si2–Si(s)": [2.37, 2.37], "Si2–Mo(s)": [3.18, 3.18], "Br3–Mo(s)": [2.62]}, "own_bonds_Å": {"Br1–Si2": 2.63, "Si2–Br3": 2.63}, "bader_charge_e": -0.56, "bader_charges_e": {"Br1": -0.49, "Si2": 0.42, "Br3": -0.49}, "work_function_eV": {"clean": 4.45, "with_it": 4.9}, "d_band_centre_of_the_bonded_atoms_when_clean_eV": -0.11, "largest_move_of_a_slab_atom_Å": 0.18, "wavenumbers_cm-1": "41 44 76 89 131 150 182 243 286", "structure_Å": "Br1 0.00 0.00 2.57; Si2 0.49 2.54 2.08; Br3 0.98 5.08 2.57; Mo(s) 0.04 0.21 -0.04; Si(s) 1.84 2.28 0.15; Si(s) -0.85 2.80 0.15; Mo(s) 0.94 4.87 -0.04"}, "doubts": ["Some of these results are doubtful; see the notes after them."], "notes_on_the_results": {"doubts": ["In DFT 4 of its 5 starts didn't stay whole, and the lowest of those became SiBr* + Br*, so this minimum may be a high and short-lived one, whose energy is no guide to how strongly the face binds it."]}, "run_times": ["a search for a fragment's poses with the learned potential PET-MAD (87 atoms): 372 s on 16 vCPUs (AMD EPYC).", "relaxations with a learned potential, and not DFT (87 atoms): 16 s on one shared H100.", "rev-vdW-DF2 relaxation of a slab, 6 runs (84 to 87 atoms): 23 to 332 s each on 16 vCPUs (AMD EPYC, Intel Xeon).", "rev-vdW-DF2 single point on a slab, with a search for lower electronic states, 3 runs (84 to 87 atoms): 35 to 324 s each on 16 vCPUs (AMD EPYC, Intel Xeon).", "r²SCAN+rVV10 single point on a slab, with a search for lower electronic states, 2 runs (84 to 87 atoms): 251 to 342 s each on 16 vCPUs (Intel Xeon).", "optB88-vdW single point on a slab, with a search for lower electronic states, 2 runs (84 to 87 atoms): 36 to 63 s each on 16 vCPUs (AMD EPYC, Intel Xeon).", "RPBE single point on a slab, with a search for lower electronic states, 2 runs (84 to 87 atoms): 45 to 101 s each on 16 vCPUs (Intel Xeon).", "rev-vdW-DF2 force constants of an adsorbate by finite differences in the DFT code (87 atoms): 189 s on 16 vCPUs (AMD EPYC)."]}